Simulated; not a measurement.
{"formula": "Ta4CoSi", "space_group": "P4/mcc", "property": "electric field gradients and quadrupole couplings", "method": {"name": "r²SCAN", "program": "dft", "known_error": "In our tests on 74 crystals, 83 quadrupole couplings of various elements lay typically 10% from the measured ones, and within 25% four times in five, though small ones can be far off."}, "notes": ["The gradients are for atoms at rest. Vzz is the tensor's principal value of largest size. A coupling is the size of eQVzz/h, for the isotope's tabulated quadrupole moment Q (Stone, IAEA, INDC(NDS)-0833, 2021).", "Spin–orbit coupling is left out, which can move the gradients at and beside Ta. In our tests it moved some heavy elements' by next to nothing, and Bi's in Bi₂Se₃ by over half.", "The remaining notes are on the crystal's structure and ground state.", "r²SCAN puts the magnetic metals Cr, Fe and Co too low in energy beside many of their compounds, so one that has been made can seem unstable, most of all where that element is among its competing phases."], "caution": "Some of these results are doubtful; see the notes after them.", "values": {"sites": {"Ta": {"Vzz_1e21_V_per_m2": 11.5, "asymmetry": 0.23, "isotope": "181Ta", "quadrupole_coupling_size_MHz": 880, "highest_NQR_line_MHz": 188}, "Co": {"Vzz_1e21_V_per_m2": 2.66, "asymmetry": 0.0, "Vzz_axis": "along c (towards a neighbouring Co)", "isotope": "59Co", "quadrupole_coupling_size_MHz": 27.0, "highest_NQR_line_MHz": 5.79}, "Si": {"Vzz_1e21_V_per_m2": 3.59, "asymmetry": 0.0}}}, "structure": {"cell": {"a": 6.172, "c": 4.97}, "sites": [["Ta", "8m", 0.1518, 0.3307, 0], ["Co", "2a", 0, 0, 0.25], ["Si", "2c", 0.5, 0.5, 0.25]], "relaxed_in": "r²SCAN", "starting_structure": "a calculated one, made by putting other elements into a structure from the Materials Project or the Crystallography Open Database and relaxing it with the learned potential PET-OMat"}, "ground_state": {"method": "r²SCAN", "program": "dft", "energy_above_hull_meV_per_atom": 25, "magnetic_order": "none"}, "notes_on_the_results": {"notes": ["By Löwdin's projections, Co's d orbitals hold 7.79 electrons, and dxy + dx²−y² − (dxz + dyz)/2 − dz² is +0.10, with z along the axis of Vzz. These counts move charge from anions to cations, so they compare only between sites with like neighbours, and to about 0.03 electron. A positive imbalance makes Vzz more positive, but uneven p orbitals, which aren't counted, often outweigh it.", "At Ta and Si, a coarser mesh of k-points may change the gradient by up to a quarter, or by 0.04 × 10²¹ V/m² where it is small.", "The remaining notes are on the crystal's structure and ground state.", "The crystal lies 25 meV per atom above another structure of this formula, one from OQMD in space group I422."]}, "run_times": {"this_property": ["r²SCAN single point with electric field gradients (12 atoms, 1,008 k-points): 11 s on 16 vCPUs (AMD EPYC).", "r²SCAN single point with electric field gradients (12 atoms, 448 k-points): 21 s on 4 vCPUs (AMD EPYC).", "r²SCAN single point (12 atoms, 448 k-points): 28 s on 4 vCPUs (AMD EPYC).", "Together these used 6.2 vCPU-minutes."]}}